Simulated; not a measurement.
{"formula": "La5GeS5", "space_group": "C2/m", "property": "plasma frequency and Fermi velocity", "method": {"name": "r²SCAN+rVV10", "program": "The DFT code and BoltzTraP2 26.3.1", "known_error": "In our tests on 28 metals, its plasma frequencies missed the measured ones by 13% in the median and were mostly too high, most of all in the magnets Fe and FeSn, at 1.7 and 2.6 times the measured."}, "notes": ["BoltzTraP2 interpolated the bands from 1352 irreducible k-points. The sums over the Fermi surface are at 300 K, without spin–orbit coupling. The plasma frequency is Drude's, unscreened. All electrons are taken to have one mean free path λ, which isn't calculated. Correlations that make electrons heavier are left out."], "values": {"plasma_frequency_eV": 2.37, "rms_fermi_velocity_1e5_m_per_s": 5.02, "resistivity_times_mean_free_path_1e-16_ohm_m2": 44.6, "lowest_plasma_frequency_eV": 2.06, "highest_plasma_frequency_eV": 2.75, "resistivity_times_mean_free_path_along_best_axis_1e-16_ohm_m2": 34.6, "resistivity_times_mean_free_path_along_worst_axis_1e-16_ohm_m2": 57.3}, "structure": {"cell": {"a": 13.336, "b": 5.916, "c": 8.45, "beta": 108.44}, "sites": [["La", "2a", 0, 0, 0], ["La", "4i", 0.3342, 0, 0.6623], ["La", "4i", 0.3391, 0, 0.1769], ["Ge", "2b", 0, 0.5, 0], ["S", "2d", 0, 0.5, 0.5], ["S", "4i", 0.1715, 0, 0.3303], ["S", "4i", 0.1752, 0, 0.8463]], "relaxed_in": "r²SCAN+rVV10", "starting_structure": "a calculated one from the Alexandria database"}, "ground_state": {"method": "r²SCAN+rVV10", "program": "dft", "energy_above_hull_meV_per_atom": 80, "magnetic_order": "none"}, "notes_on_the_results": {"notes": ["The plasma frequency is 2.75 eV along b, 2.25 at 10° from [101] and 2.06 at 17° from [10−1], with a root mean square of 2.37. On their own k-mesh, these sums have 0.25 states per eV and atom at the Fermi level.", "The resistivity times λ is 34.6 × 10⁻¹⁶ Ω m² along b, 47.8 at 5° from [101] and 57.3 at 22° from [10−1], with a harmonic mean of 44.6."]}, "run_times": {"this_property": ["r²SCAN+rVV10 single point with band energies, 7 runs (11 atoms, 180 k-points): from 11 s (bands at 72 k-points) to 53 s (bands at 1,352 k-points) on 16 vCPUs (AMD EPYC), summing to 2.9 min.", "BoltzTraP2, band interpolation and Boltzmann transport, 4 runs (11 atoms, 3 bands): from 2 s (72 irreducible k-points) to 7 s (1,352 irreducible k-points) on 4 vCPUs (Intel Xeon), summing to 15 s.", "Together these used 47 vCPU-minutes."]}}